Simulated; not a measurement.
{"formula": "CaIrF6", "space_group": "R-3", "property": "band gap and magnetic moments under pressure", "method": {"name": "r²SCAN, from cells of slightly less and more volume with the shape and atoms relaxed, at 0 K", "program": "The DFT code (and the DFT code for the ground state's spin–orbit coupling)", "known_error": "In our tests of r²SCAN on nine mostly stiff crystals without moments, the gap's dE/d ln V was on average 1.0 eV from the measured one and its dE/dP 7 meV per GPa, though a soft crystal's error per GPa can be many times that, and those tests say nothing of a magnet's slopes."}, "notes": ["The slopes leave out spin–orbit coupling, which can change them.", "The remaining notes are on the crystal's structure and ground state.", "The magnetic orders were compared without spin–orbit coupling, which is strong on Ir, and can change which is lowest.", "r²SCAN can choose the wrong magnetic order, or give one to a crystal that really has none."], "caution": "Some of these results are doubtful; see the notes after them.", "values": {"gap_slope_with_pressure_meV_per_GPa": -4.5, "gap_slope_with_log_volume_eV": 0.05, "least_direct_gap_slope_with_log_volume_eV": 0.25, "log_moment_slope_with_log_volume": 0.01, "hydrostatic_bulk_modulus_GPa": 12.1}, "structure": {"cell": {"a": 5.29, "c": 14.804}, "sites": [["Ca", "3a", 0, 0, 0], ["Ir", "3b", 0, 0, 0.5], ["F", "18f", 0.0325, 0.3752, 0.2441]], "relaxed_in": "r²SCAN", "starting_structure": "a calculated one, made by putting other elements into a structure from the Materials Project or the Crystallography Open Database and relaxing it with the learned potential PET-OMat"}, "ground_state": {"method": "r²SCAN", "program": "The DFT code, and the DFT code for spin–orbit coupling, in r²SCAN's locally collinear form", "energy_above_hull_meV_per_atom": 0, "band_gap_eV": 0.47, "band_gap_with_spin_orbit_eV": 0.7, "magnetic_order": "ferromagnetic", "kind_of_order_is_decided_in_this_method": false}, "notes_on_the_results": {"notes": ["With 2% less and more volume (steps of 0.02 in ln V), and the shape and atoms relaxed, in the same magnetic order, the pressure changes by +0.26 and −0.22 GPa, which is a bulk modulus of 12.1 GPa. Each 1% of volume changes a by 0.56% and c by −0.12%.", "The r²SCAN gap changes by −1 meV when squeezed and by +1 meV when stretched, so dE/d ln V is 0.05 eV and dE/dP is −4.5 meV per GPa.", "The least direct gap changes by −7 meV when squeezed and by +3 meV when stretched, so its dE/d ln V is 0.25 eV and its dE/dP is −20.7 meV per GPa. The two sides differ, so that slope is rough.", "The integral of the spin density's size, which is 0.14 μB per atom, changes by −0.02% when squeezed and by +0.02% when stretched, so d ln m/d ln V is 0.01. The net moment doesn't change.", "A slope of under 1 eV in the volume is within the method's error, so even its sign is unsure.", "The remaining notes are on the crystal's structure and ground state.", "The magnetic order is undecided, since the lowest states are too close to rank with confidence.", "The gap depends on the order: in r²SCAN and on the same k-points, another state, with opposed spins and no net moment, has a gap that is 0.09 eV wider.", "Without a U, the gap in r²SCAN of a compound with moments on an open d shell can be several times too narrow.", "Spin–orbit coupling takes the ground state's largest spin moment from 0.53 to 0.09 μB.", "The two runs' gaps are 0.73 eV with the coupling and 0.49 eV without it, and the gap that is given adds that change to the ground state's own.", "With spin–orbit coupling, Ir's spin density can point many ways within each atom, and r²SCAN has no unique form for that. The run with it takes the locally collinear form, which follows the spin's direction at each point. The gap and Ir's spin can depend strongly on that choice, and on the code. The projected form, which is the DFT code's default and takes only the spin along one axis, tends to give narrower gaps, and the multicollinear form wider ones. None is known to be the most accurate."]}, "run_times": {"this_property": ["r²SCAN relaxation in a fixed cell, 5 runs (8 atoms, 7×7×7 k-mesh, spin-polarised): from 8 s (1 step) to 13 s (2 steps) on 16 vCPUs (AMD EPYC), summing to 54 s.", "r²SCAN single point with band energies, 3 runs (8 atoms, 7×7×7 k-mesh, bands at 52 k-points, spin-polarised): 7 to 9 s each on 16 vCPUs (AMD EPYC), summing to 25 s.", "Together these used 21 vCPU-minutes."]}}